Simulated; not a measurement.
{"property": "hyperfine couplings of a paramagnetic defect, as ESR and ENDOR would see them", "host": "rutile SnO₂", "formula": "SnO2", "defect": "Co on a site of Sn", "symbol": "Co_Sn", "charge": 0, "spin_S": "1/2", "method": "Every coupling is calculated by DFT, and not measured, in the plane-wave PAW program VASP 6.6.1 (a patched build), with the tensors as in Szász, Hornos, Marsman and Gali (Phys. Rev. B 88, 075202). Each is under its method's name: the screened hybrid HSE06; DD-PBE0, an unscreened hybrid with a share of 1/ε∞ = 0.243 of exact exchange (with ε∞ from r²SCAN in our DFT code); the meta-GGA r²SCAN; or the GGA PBEsol. With less exact exchange a trapped carrier tends to spread further. The cell has 120 sites, on r²SCAN's lattice from our DFT code, with the Γ point alone, a cutoff of 400 eV and the PAW files Co_pv, O and Sn_d_GW. The starting structure and the spin came from an earlier search over sites, shapes and spins, in r²SCAN and HSE06 in our DFT code. HSE06 relaxed it at that spin, aiming at forces under 0.05 eV/Å. Each method was then made self-consistent at that one structure and spin, from HSE06's orbitals. The contact term includes VASP's perturbative term for the core's polarisation at Co and O, which VASP finds with a GGA's potential in every method. It leaves out the frozen core's polarisation at Sn. The calculation is scalar-relativistic, with no spin–orbit coupling, and so has no g shift and no orbital term. It has no vibrations either. Nuclear spins, moments and abundances are from EasySpin's table, after Stone (IAEA INDC(NDS)-0658 and 0650).", "lab_check": "For transition-metal guests' own nuclei, the method missed its check against 28 measured couplings: HSE06's median error in a coupling's size was 39%, with 8 within 30%. DD-PBE0's was 39%, r²SCAN's 51% and PBEsol's 48%. Even the 16 d³ and d⁵ ions of V to Fe, which have little orbital moment, were all too small in size in HSE06, by 30 to 57%. The 5 d⁷ and d⁸ ions of Co, Ni and Cu, whose orbital term is left out, were all too large, by 15 to 216%. For nuclei other than transition-metal guests' own, the method passed its check against 73 measured couplings of 45 centres: HSE06's median error in a coupling's size was 7%, with 65 within 30%. DD-PBE0's was 7%, r²SCAN's 10% and PBEsol's 19%. HSE06's median error in 16 measured quadrupole couplings' sizes was 8%, and 58 of 71 centres had the point group of their source's model. Signs weren't checked, and many of the measured values were read from abstracts or from others' tables. Another 8 measured centres have no finished calculation.", "known_error": "In tests in HSE06 on a few centres, the largest coupling of the atom with the most spin changed by up to 7% in a cell twice as large (5 centres, in SiC, AlN, Si₃N₄ and HfO₂), by up to 3% with a higher cutoff and finer grids (9 centres), and by under 1% when relaxed further (10). In the first two of those tests, weaker couplings changed by up to 11% and 6%. All of those were at the Γ point. For five more centres in smaller cells of InGaZnO₄, In₂O₃ and ZnO, three of them at a mean-value point, the higher cutoff and finer grids changed none by over 4%. In narrower gaps the spin reaches further, and the errors are larger: for Se⁺ in Si, in PBEsol, 512 sites on a mesh changed the nearest Si's coupling by about 20%, and a weaker one by over a factor of two. Each PAW file was tested on a few small radicals or free ions, against all-electron X2C in PySCF in the same functional, with the coupling's operator by our own code. Each isotope below has VASP's error in a for the worst test with s-like spin, and for the worst with pure p or d spin, whose a comes from polarisation alone, where there was such a test. Those errors are percentages of the all-electron HSE06 value, and a positive one lies on the side away from zero. With p or d spin, much of r²SCAN's and PBEsol's difference from HSE06 in a is this error in the core's treatment, so b and the atoms' spins compare the functionals more fairly. The field gradients weren't tested in that way. Quadrupole couplings of B, Zn, Ga, Ge and In may be somewhat off. Searching 47 defects again, with three times the random moves, found a state that was over 0.1 eV lower at 5 of their 154 stable charges (3%), all in oxides.", "definitions": "Couplings are for H = S·A·I, with the state's whole spin S, and include the sign of the isotope's magnetic moment. The isotropic part a is the contact term. The axial part b is half of the dipolar principal value of largest size, so an axial tensor has a + 2b along its axis and a − b across it. At g = 2, 28.0 MHz splits a line by 1 mT. Vzz is the electric field gradient's principal value of largest size, and η is |Vxx − Vyy|/|Vzz|. In the methods other than HSE06, b and Vzz are from the principal values whose axes lie nearest to HSE06's. An atom's spin is the net spin, in electrons, of all the space that is nearer to it than to any other atom, so a vacancy's is shared among its neighbours. The parts by angular momentum are those within its PAW sphere, which misses much of a diffuse orbital and can take in some of a neighbour's. Places are in Å from the defect's middle. They and the axes are in the Cartesian frame of the primitive cell below. A small v is a vacancy.", "notes": ["Another state, with S = 3/2, was relaxed too, and in HSE06 lies 0.26 eV above this one.", "Spin lies in the d shell of Co. Except in high-spin d⁵ and octahedral d³, the missing orbital term can change its couplings by up to a factor of three, or even their sign."], "structure_in_HSE06": {"in_words": "One Co lies on a 6-fold site of Sn, with 6 O at 1.91 to 1.93 Å.", "atoms_as_element_x_y_z_spin": ["Co 0.00 0.00 0.00 1.17", "O -1.36 -1.35 0.00 0.00", "O 1.36 1.35 0.00 0.00", "O 0.87 -0.88 -1.48 -0.04", "O -0.87 0.88 1.48 -0.04", "O 0.87 -0.88 1.48 -0.04", "O -0.87 0.88 -1.48 -0.04"]}, "spin_on_all_atoms_by_element": {"HSE06": {"Co": 1.17, "O": -0.17, "Sn": 0.0}, "DD-PBE0": {"Co": 1.15, "O": -0.15, "Sn": 0.01}, "r²SCAN": {"Co": 0.9, "O": 0.1, "Sn": 0.0}, "PBEsol": {"Co": 0.76, "O": 0.25, "Sn": -0.01}}, "isotopes": {"⁵⁹Co": {"I": "7/2", "γ/2π_MHz/T": 10.077, "Q_barn": 0.42, "natural_abundance_percent": 100.0, "tests_on_radicals": {"with pure d spin": {"all_electron_a_in_HSE06_MHz": -307, "VASP's_error_percent": {"HSE06": 6, "r²SCAN": 34, "PBEsol": 7}}}}, "¹¹⁹Sn": {"I": "1/2", "γ/2π_MHz/T": -15.966, "natural_abundance_percent": 8.59, "tests_on_radicals": {"with s-like spin": {"all_electron_a_in_HSE06_MHz": -4108, "VASP's_error_percent": {"HSE06": -2, "r²SCAN": -3, "PBEsol": 4}}, "with pure p spin": {"all_electron_a_in_HSE06_MHz": -1134, "VASP's_error_percent": {"HSE06": -9, "r²SCAN": -22, "PBEsol": 8}}, "VASP's_error_in_b_in_HSE06_percent": 0}}, "¹⁷O": {"I": "5/2", "γ/2π_MHz/T": -5.774, "Q_barn": -0.0256, "natural_abundance_percent": 0.038, "tests_on_radicals": {"with s-like spin": {"all_electron_a_in_HSE06_MHz": -275, "VASP's_error_percent": {"HSE06": 3, "r²SCAN": 15, "PBEsol": 6}}, "with pure p spin": {"all_electron_a_in_HSE06_MHz": -58.8, "VASP's_error_percent": {"HSE06": 5, "r²SCAN": 69, "PBEsol": 19}}, "VASP's_error_in_b_in_HSE06_percent": 2}}}, "about_the_shells": "No symmetry was imposed on the runs. The approximate point group has those of the crystal's operations that keep the nearby atoms within 0.07 Å (0.2 Å in a flexible network, if its bonds match), and the main spins and their couplings within 15%, in HSE06 or on a mesh if one was run. Spins and tensors are averaged over it, since the supercell and its k-point often have less symmetry than the defect. Where they split like nuclei by more than that, the group found is too low. A shell is the nuclei of one element that lie about as far from the defect's middle and whose principal values match within about 5% of the largest, by symmetry or by chance. Its values are their mean, and its place, neighbours and axis are those of one of them. Only the defect's own atoms, those with the most spin and the most strongly coupled are given, and none that lies nearly as close to the defect's image in the next cell. The values are for one frozen structure, whose spin can be gathered on fewer atoms than ESR finds. A real centre that hops or tunnels between like distortions shows their average, and one on another of the host's sites may differ.", "approximate_point_group": "D2h", "shells": [{"nucleus": "⁵⁹Co", "count": 1, "role": "the defect's own and the one with the most spin in HSE06", "place_Å": "0.00 0.00 0.00", "neighbours": "6 O at 1.91 to 1.93 Å", "spin_on_each_atom": {"HSE06": 1.167, "DD-PBE0": 1.151, "r²SCAN": 0.9, "PBEsol": 0.757}, "spin_in_its_sphere_in_HSE06": {"s": 0.008, "p": 0.016, "d": 1.137}, "isotropic_a_MHz": {"HSE06": -115, "DD-PBE0": -115, "r²SCAN": -108, "PBEsol": -113}, "core's_part_of_a_in_HSE06_MHz": -307, "axial_b_MHz": {"HSE06": -136, "DD-PBE0": -137, "r²SCAN": -102, "PBEsol": -135}, "principal_values_in_HSE06_MHz": [-388, 43.8, -0.2], "axis_of_b_in_HSE06": "0.00 0.00 1.00", "quadrupole_coupling_eQVzz/h_MHz": {"HSE06": -132, "DD-PBE0": -132, "r²SCAN": -113, "PBEsol": -105}, "η_in_HSE06": 0.18}, {"nucleus": "¹¹⁹Sn", "count": 4, "place_Å": "2.35 -2.35 1.58", "from_the_nearest_atom_with_the_most_spin_Å": 3.68, "neighbours": "6 O at 2.06 to 2.09 Å", "spin_on_each_atom": {"HSE06": 0.001, "DD-PBE0": 0.001, "r²SCAN": 0.0, "PBEsol": 0.0}, "spin_in_its_sphere_in_HSE06": {"s": 0.001, "d": -0.001}, "isotropic_a_MHz": {"HSE06": -47.5, "DD-PBE0": -44.8, "r²SCAN": -22.4, "PBEsol": 0.44}, "axial_b_MHz": {"HSE06": -0.27, "DD-PBE0": -0.28, "r²SCAN": -0.55, "PBEsol": -0.25}, "principal_values_in_HSE06_MHz": [-48.1, -47.4, -47.1], "axis_of_b_in_HSE06": "0.54 -0.54 0.64"}, {"nucleus": "¹⁷O", "count": 2, "place_Å": "1.36 1.35 0.00", "from_the_nearest_atom_with_the_most_spin_Å": 1.92, "neighbours": "1 Co at 1.92 Å and 2 Sn at 2.11 Å", "spin_on_each_atom": {"HSE06": 0.003, "DD-PBE0": 0.006, "r²SCAN": 0.052, "PBEsol": 0.073}, "isotropic_a_MHz": {"HSE06": -2.08, "DD-PBE0": -2.11, "r²SCAN": -5.19, "PBEsol": -3.36}, "core's_part_of_a_in_HSE06_MHz": 0.35, "axial_b_MHz": {"HSE06": -11.8, "DD-PBE0": -11.9, "r²SCAN": -12.9, "PBEsol": -13.5}, "principal_values_in_HSE06_MHz": [-25.8, 19.5, 0.08], "quadrupole_coupling_eQVzz/h_MHz": {"HSE06": 7.51, "DD-PBE0": 7.47, "r²SCAN": 6.73, "PBEsol": 6.61}, "η_in_HSE06": 0.74}, {"nucleus": "¹¹⁹Sn", "count": 4, "place_Å": "2.34 2.33 -1.59", "from_the_nearest_atom_with_the_most_spin_Å": 3.66, "neighbours": "6 O at 2.04 to 2.11 Å", "spin_on_each_atom": {"HSE06": 0.0, "DD-PBE0": 0.0, "r²SCAN": -0.001, "PBEsol": 0.0}, "spin_in_its_sphere_in_HSE06": {"d": -0.001}, "isotropic_a_MHz": {"HSE06": -24.5, "DD-PBE0": -22.0, "r²SCAN": 15.5, "PBEsol": 26.1}, "axial_b_MHz": {"HSE06": 0.7, "DD-PBE0": 0.66, "r²SCAN": 0.91, "PBEsol": 0.66}, "principal_values_in_HSE06_MHz": [-25.6, -24.8, -23.1], "axis_of_b_in_HSE06": "-0.41 -0.41 0.81"}, {"nucleus": "¹¹⁹Sn", "count": 2, "place_Å": "0.00 0.00 3.15", "from_the_nearest_atom_with_the_most_spin_Å": 3.15, "neighbours": "6 O at 2.05 to 2.08 Å", "spin_on_each_atom": {"HSE06": 0.0, "DD-PBE0": 0.0, "r²SCAN": -0.002, "PBEsol": -0.001}, "spin_in_its_sphere_in_HSE06": {"d": -0.001}, "isotropic_a_MHz": {"HSE06": -21.3, "DD-PBE0": -17.8, "r²SCAN": 56.2, "PBEsol": 70.9}, "axial_b_MHz": {"HSE06": -1.2, "DD-PBE0": -1.17, "r²SCAN": -0.74, "PBEsol": -0.67}, "principal_values_in_HSE06_MHz": [-23.7, -20.8, -19.3], "axis_of_b_in_HSE06": "0.00 0.00 1.00"}, {"nucleus": "¹⁷O", "count": 4, "place_Å": "0.87 -0.88 1.48", "from_the_nearest_atom_with_the_most_spin_Å": 1.93, "neighbours": "1 Co at 1.93 Å and 2 Sn at 2.08 to 2.09 Å", "spin_on_each_atom": {"HSE06": -0.036, "DD-PBE0": -0.034, "r²SCAN": 0.001, "PBEsol": 0.02}, "spin_in_its_sphere_in_HSE06": {"p": -0.032}, "isotropic_a_MHz": {"HSE06": 0.25, "DD-PBE0": 0.23, "r²SCAN": -0.05, "PBEsol": -1.49}, "core's_part_of_a_in_HSE06_MHz": -4.99, "axial_b_MHz": {"HSE06": 8.74, "DD-PBE0": 8.54, "r²SCAN": 5.48, "PBEsol": 4.58}, "principal_values_in_HSE06_MHz": [17.7, -12.8, -4.15], "axis_of_b_in_HSE06": "0.35 -0.35 0.87", "quadrupole_coupling_eQVzz/h_MHz": {"HSE06": 8.2, "DD-PBE0": 8.17, "r²SCAN": 7.66, "PBEsol": 7.52}, "η_in_HSE06": 0.59}, {"nucleus": "¹¹⁹Sn", "count": 8, "place_Å": "0.02 4.77 3.20", "from_the_nearest_atom_with_the_most_spin_Å": 5.74, "neighbours": "6 O at 2.06 to 2.07 Å", "spin_on_each_atom": {"HSE06": 0.0, "DD-PBE0": 0.0, "r²SCAN": 0.0, "PBEsol": 0.0}, "isotropic_a_MHz": {"HSE06": -3.91, "DD-PBE0": -4.0, "r²SCAN": -0.92, "PBEsol": -0.09}, "axial_b_MHz": {"HSE06": -0.11, "DD-PBE0": -0.1, "r²SCAN": -0.11, "PBEsol": -0.11}, "principal_values_in_HSE06_MHz": [-4.13, -3.89, -3.71]}, {"nucleus": "¹¹⁹Sn", "count": 4, "place_Å": "-2.36 2.38 4.80", "from_the_nearest_atom_with_the_most_spin_Å": 5.85, "neighbours": "6 O at 2.06 to 2.07 Å", "spin_on_each_atom": {"HSE06": 0.0, "DD-PBE0": 0.0, "r²SCAN": 0.0, "PBEsol": 0.0}, "isotropic_a_MHz": {"HSE06": -2.78, "DD-PBE0": -3.25, "r²SCAN": -0.95, "PBEsol": -0.31}, "axial_b_MHz": {"HSE06": -0.09, "DD-PBE0": -0.1, "r²SCAN": -0.11, "PBEsol": -0.11}, "principal_values_in_HSE06_MHz": [-2.96, -2.71, -2.68], "axis_of_b_in_HSE06": "-0.45 0.45 0.77"}], "agreement_between_methods": {"about": "Each is against HSE06. The overlap is 1 − Σ|s − s′|/Σ(|s| + |s′|) over all atoms, and is 1 where their spins are the same. The counts and the mean are over the shells above that have a principal value of 5 MHz or more in HSE06, and the mean is of the changes' sizes, in the principal value whose axis lies nearest to that of HSE06's largest. DD-PBE0 has nearly HSE06's share of exact exchange in this host, so their agreement is little test.", "DD-PBE0": {"overlap_of_the_atoms'_spins": 0.99, "shells_with_the_same_sign_of_a": "6 of 6", "same_strongest_shell": true, "mean_change_in_the_largest_principal_value_percent": 6}, "r²SCAN": {"overlap_of_the_atoms'_spins": 0.77, "shells_with_the_same_sign_of_a": "3 of 6", "same_strongest_shell": true, "mean_change_in_the_largest_principal_value_percent": 103}, "PBEsol": {"overlap_of_the_atoms'_spins": 0.65, "shells_with_the_same_sign_of_a": "2 of 6", "same_strongest_shell": true, "mean_change_in_the_largest_principal_value_percent": 128}}, "host_crystal": {"space_group": "P4_2/mnm", "primitive_cell_Å": ["0.0000 0.0000 3.2007", "4.7596 0.0000 0.0000", "0.0000 4.7596 0.0000"], "supercell_matrix": [[-2, 2, -1], [2, -1, -2], [-2, -2, 1]], "nearest_image_Å": 12.4}, "run_times": ["a rough start in PBEsol or PBEsol+U, an HSE06 relaxation, and the couplings in HSE06 and then in the three other methods, in VASP (120 atoms): 8,999 s on 16 vCPUs (AMD EPYC).", "a rough start in PBEsol or PBEsol+U and an HSE06 relaxation of the other state, in VASP (120 atoms): 4,967 s on 16 vCPUs (Intel Xeon)."]}